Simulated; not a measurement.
{"formula": "Sb2Te3", "space_group": "C2/m", "property": "Bader charges", "method": {"name": "r²SCAN+rVV10, with Bader's analysis of the density", "program": "our DFT code", "known_error": "In our tests on over 100 crystals, our DFT code's and VASP's mean charges of an element differed by 0.01 e in the median, and by about 0.3 e at most, in perchlorates, where our DFT code's match a calculation with all the electrons."}, "notes": ["Sites are numbered by element in the order of the structure's list, and are given only where an element's atoms differ by 0.05 e or more.", "A Bader charge is not an oxidation state: in a salt it's usually smaller, and in an alloy it also counts how the atoms share the space.", "Our own script averages the atoms' charges, and gives any maximum of the density on a bond between two like atoms of a non-metal or metalloid to those atoms.", "The values leave out spin–orbit coupling.", "The remaining notes are on the crystal's structure and ground state.", "A crystal with this formula and space group has been made, but this one began from another, predicted structure, and needn't have the same arrangement of atoms.", "The ground state's two gaps alone don't show whether spin–orbit coupling has inverted the bands.", "Without spin–orbit coupling, a narrow gap in r²SCAN+rVV10 of a compound of Sb, Te, Hg or Tl can be too wide as well as too narrow.", "With spin–orbit coupling a gap in r²SCAN+rVV10 is usually too narrow, unless the bands are inverted, so it needn't be nearer the real one than the gap without."], "structure": {"cell": {"a": 15.027, "b": 4.264, "c": 10.442, "beta": 95.76}, "sites": [["Sb", "4i", 0.1138, 0, 0.4514], ["Sb", "4i", 0.3021, 0, 0.8606], ["Te", "4i", 0.1225, 0, 0.9608], ["Te", "4i", 0.2798, 0, 0.3412], ["Te", "4i", 0.4718, 0, 0.7117]], "relaxed_in": "r²SCAN+rVV10", "starting_structure": "a calculated one from the Alexandria database"}, "values": {"mean_charges_e": {"Sb": 0.57, "Te": -0.38}, "charges_of_unlike_sites_e": {"Sb1": 0.52, "Sb2": 0.63}, "mean_basin_volumes_Å3": {"Sb": 26.4, "Te": 37.9}}, "ground_state": {"method": "r²SCAN+rVV10", "program": "our DFT code", "energy_above_hull_meV_per_atom": 0, "magnetic_order": "none"}, "run_times": {"this_property": ["Our DFT code, r²SCAN+rVV10 single point with Bader charges (10 atoms, 120 k-points): 16 s on 16 vCPUs (AMD EPYC)."]}}